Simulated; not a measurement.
{"formula": "Ba5In", "space_group": "P4/mmm", "property": "relaxed structure and formation energy", "method": {"name": "r²SCAN", "program": "dft", "known_error": "On alloys and other crystals with few anions or none in our tests, it missed measured formation enthalpies by 0.05 eV per atom and volumes by 1.5% on average. Its competing phases and elements may have used any of our builds. Put on one zero, their energies agreed within 0.13 meV per atom in nine of ten, but about one magnetic run in fifty ended in another state."}, "notes": ["A learned potential took the relaxation's first steps, and DFT finished it. No distortion of lower symmetry was looked for, except any that an order of spins or orbitals brings, so the crystal may be unstable against one.", "The hull is built from a list of measured and predicted phases of these elements, in the same method. Most of those were relaxed by a learned potential and then loosely by DFT, which in a few left the potential's cell as it was.", "The states at the Fermi level are averaged over about 0.1 eV.", "A label such as Ba1 counts that element's sites, in the structure's order.", "The formation energy is relative to bcc Ba and tetragonal In."], "caution": "Some of these results are doubtful; see the notes after them.", "values": {"formation_energy_eV_per_atom": -0.21, "energy_above_hull_meV_per_atom": 24, "cohesive_energy_eV_per_atom": 2.31, "band_gap_eV": 0.0, "states_at_fermi_level_per_eV_per_atom": 0.46, "unenhanced_sommerfeld_coefficient_mJ_per_K2_per_mol_of_atoms": 1.09, "density_g_per_cm3": 3.82, "volume_Å3_per_atom": 58.01, "magnetic_order": "antiferromagnetic", "kind_of_order_is_decided_in_this_method": true, "net_moment_μB_per_formula_unit": 0.0, "dimensions_of_bonding": 3, "is_polar": false, "nearest_neighbours_Å": {"Ba–In": 3.65, "Ba–Ba": 4.1}, "neighbours": {"Ba1": "12 Ba (4 at 4.28 and 8 at 4.76 Å) [cuboctahedron]", "Ba2": "4 In at 3.65 Å and 9 Ba (1 at 4.10, 4 at 4.28 and 4 at 4.85 Å)", "Ba3": "12 Ba (4 at 4.28, 4 at 4.76 and 4 at 4.85 Å) [distorted cuboctahedron]", "In": "8 Ba at 3.65 Å [cube]"}, "lowest_mixture_of_other_formulas": [{"formula": "Ba28In11", "space_group": "Imm2", "share_of_atoms": 0.591, "formation_energy_eV_per_atom": -0.395, "structure_is_by_analogy": true}, {"formula": "Ba", "share_of_atoms": 0.409}], "energy_above_that_mixture_meV_per_atom": 24}, "structure": {"cell": {"a": 4.276, "c": 19.04}, "sites": [["Ba", "1a", 0, 0, 0], ["Ba", "2g", 0, 0, 0.3924], ["Ba", "2h", 0.5, 0.5, 0.193], ["In", "1d", 0.5, 0.5, 0.5]], "relaxed_in": "r²SCAN", "before_relaxation": {"source": "a calculated one from the Alexandria database", "space_group": "P4/mmm", "cell": {"a": 4.354, "c": 17.596}, "sites": [["Ba", "1a", 0, 0, 0], ["Ba", "2g", 0, 0, 0.3863], ["Ba", "2h", 0.5, 0.5, 0.1882], ["In", "1d", 0.5, 0.5, 0.5]]}}, "notes_on_the_results": {"notes": ["Another structure of this formula, one from Alexandria in space group C2/m, lies 1 meV per atom above the crystal, which counts as a tie, and its volume is about 2% smaller.", "DFT often gives a metal weak moments that the real one lacks, so this one's may not be real."]}, "run_times": {"relaxation_and_ground_state": ["The learned potential PET-MAD, first guess at the structure, which DFT may not use (6 atoms): 15 s on 4 vCPUs (AMD EPYC).", "r²SCAN single point, 10 runs (6 atoms): from 7 s (243 k-points, light settings) to 47 s (256 k-points, spin-polarised, light settings) on 4 vCPUs, summing to 4.5 min.", "r²SCAN single point, 8 runs (12 atoms, spin-polarised, light settings): from 8 s (100 k-points) to 35 s (128 k-points) on 16 vCPUs, summing to 2.4 min.", "r²SCAN relaxation, 4 runs (spin-polarised): from 24 s (6 atoms, 256 k-points, 4 steps) to 54 s (6 atoms, 144 k-points, 6 steps) on 16 vCPUs, summing to 2.4 min.", "r²SCAN single point with band energies (12 atoms, 128 k-points, bands at 69 k-points, spin-polarised): 35 s on 16 vCPUs (AMD EPYC).", "Together these used 1.7 vCPU-hours."]}}